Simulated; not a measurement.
{"material": "amorphous SiO₂/largely crystalline HfO₂ with an oxide layer of 75% V and 25% Sn", "family": "dipole layers between amorphous silica and largely crystalline hafnia", "design": {"dopant": "Sn", "codopant": "V", "share": 75}, "added_cations_1e14_per_cm2": {"Sn": 1.81, "V": 5.44}, "method": "Learned potentials made this structure. NEP89 quenched the two films, and PET-MAD relaxed them, and then, with every mass set to 25 u, melted the middle of the stack at 5000 K, held it at 3200 K for 4.5 ps, cooled it to 1400 K in 9 ps and then to 100 K, and relaxed it. r²SCAN at 500 eV (PAW, Γ point, dipole correction) then relaxed it for up to 12 steps, towards 0.12 eV/Å. Atoms tagged 0 stayed where the potentials put them, and those tagged 2 moved as one body. The undoped stacks' and crystalline oxides' values were calculated beforehand in the DFT code, with the same PAW files. A threshold shift is the vacuum step of a blank, which is the same stack with a layer of HfO₂, less this stack's.", "check_against_measurements": "This method missed its check: for six elements, differences between mean shifts were 0.32 V off, where 0.25 was allowed and predicting no change gives 0.44. That supports a large change's direction, and not its size. The other quantities are unchecked. No measured shift was compared for Sn. No measured shift was compared for V.", "limits": "There is no silicon channel, gate metal or fixed charge, and the layer was put at the interface by hand. The potentials have no explicit long-range electrostatics. PET-MAD's energies favour large dipoles more than r²SCAN's do, so it probably exaggerates differences between layers. The slab's free faces can set its gap. The melt's height is fixed by an assumed volume for each oxide, which the added thickness mostly repeats.", "note": "This is one small glass. Its step scatters from glass to glass by 0.6 to 1.2 V, depending on the layer, so only the mean of many is a prediction. A state's shares are as the DFT code divides it among the atoms, and another division would give other shares.", "zero_of_the_shifts": "The blank only adds HfO₂ to HfO₂, which should shift nothing, yet its vacuum step lies 0.26 ± 0.05 V from that of the stack with no layer, for an unknown cause. So the zero of these shifts is unsure by about that much, and those from the blank were mostly more negative than the measured ones. This layer's mean shift is negative from the blank and positive from the stack with no layer, so the calculation doesn't show which way it moves a threshold.", "threshold_shift_of_all_cells_V": {"mean": -0.144, "standard_error": 0.078, "cells": 119, "mean_from_the_stack_with_no_layer": 0.134}, "r2SCAN": {"vacuum_step_hafnia_less_silica_eV": -1.101, "slab_gap_eV": 1.734, "highest_filled_state_shares": {"O": 0.95, "Si": 0.0, "Hf": 0.05, "V": 0.0, "Sn": 0.0}, "lowest_empty_state_shares": {"O": 0.24, "Si": 0.0, "Hf": 0.0, "V": 0.75, "Sn": 0.0}, "threshold_shift_V": 0.185, "largest_force_left_eV_per_angstrom": 0.072, "dopants": {"Sn": {"effective_coordination_number": 5.06, "oxygen_bond_angstrom": 2.027, "share_of_its_oxygens_on_Si": 0.0, "share_of_its_oxygens_on_Hf": 1.0}, "V": {"effective_coordination_number": 3.81, "oxygen_bond_angstrom": 1.717, "share_of_its_oxygens_on_Si": 0.1, "share_of_its_oxygens_on_Hf": 0.55}}, "Si_O_Si_bridges": 45, "oxygens_on_one_Si": 6, "O_O_bonds": 0}, "structure_from_the_learned_potentials": {"cell_angstrom": [10.5, 10.5, 30.0], "elements": "O O O O O O O O O O Si O O Si O Si O Si Si Si O O Si O Si Si O O O O O O O O O Si Si Si Si O O O O Si Si Si Si O O O O O O Si O Si Si Si O Si Si O O O Si O O O O O O O O O Hf O O Hf O O O O Hf Hf O Hf Hf O O O O O O O Hf Hf Hf O O O Hf O O O O Hf O O O O O Hf Hf O O O O Hf O O O Hf Hf O O Hf Hf O O O Hf O Hf O O Hf Hf O Hf O Hf O O O O O V O O O O V O O O O O V Sn V Sn V O O O O V O O O O", "tags": "111111010110011001101100110001111110100000001100101011010100010101000000212212122222111121121111122112211112221212222211212122112222211111212211111111111111111111111111111", "positions_angstrom": [[1.108, 7.309, 11.245], [3.48, 7.966, 12.226], [9.939, 9.569, 10.957], [1.377, 0.51, 9.928], [9.874, 4.732, 10.88], [9.974, 3.867, 13.302], [4.453, 9.65, 6.772], [8.045, 3.02, 11.77], [8.537, 1.467, 6.323], [8.947, 7.116, 10.652], [2.587, 6.719, 11.681], [7.376, 3.233, 5.01], [0.946, 4.693, 7.012], [3.799, 2.503, 12.247], [5.764, 0.116, 10.596], [6.876, 3.673, 8.934], [5.668, 2.308, 6.535], [5.507, 0.253, 12.203], [1.414, 2.098, 10.286], [7.638, 4.477, 6.051], [7.46, 4.843, 9.91], [6.992, 2.117, 9.39], [7.037, 1.801, 5.795], [3.736, 7.984, 8.831], [9.599, 3.437, 11.777], [10.476, 10.264, 9.56], [4.227, 7.091, 6.424], [0.634, 2.072, 6.603], [2.06, 8.692, 6.905], [8.364, 4.657, 15.341], [3.32, 3.296, 13.568], [3.52, 6.083, 10.442], [6.593, 1.239, 12.882], [0.053, 2.285, 11.178], [1.928, 9.264, 16.741], [10.15, 5.696, 7.036], [10.113, 7.984, 11.403], [1.544, 3.213, 7.341], [5.978, 0.838, 9.182], [6.539, 0.26, 5.418], [0.088, 8.867, 8.738], [5.784, 6.479, 8.4], [7.687, 3.846, 7.549], [4.573, 2.698, 7.661], [5.112, 7.872, 12.26], [4.694, 6.932, 9.592], [0.469, 8.68, 7.156], [9.09, 5.178, 5.91], [5.621, 7.609, 10.728], [5.279, 3.87, 8.576], [5.667, 9.282, 12.816], [10.352, 9.984, 6.38], [2.666, 2.615, 11.126], [6.624, 2.825, 12.523], [9.738, 0.863, 8.51], [2.883, 4.735, 14.203], [5.798, 6.813, 6.793], [8.891, 5.643, 9.986], [4.536, 1.378, 8.617], [9.944, 0.983, 6.91], [3.575, 8.362, 7.242], [9.732, 7.895, 12.997], [6.461, 5.6, 5.964], [4.949, 6.342, 18.974], [6.073, 9.755, 6.635], [4.05, 0.913, 12.518], [9.519, 5.755, 8.529], [6.605, 8.215, 6.483], [3.15, 3.108, 7.0], [6.627, 10.364, 8.05], [1.504, 2.949, 8.929], [10.481, 7.232, 6.638], [4.647, 1.383, 23.172], [8.437, 0.61, 19.215], [1.145, 8.104, 24.562], [1.142, 9.358, 22.979], [6.256, 5.435, 16.667], [6.394, 5.52, 23.462], [9.945, 0.302, 16.774], [1.147, 6.633, 23.174], [6.393, 4.145, 24.932], [8.141, 9.36, 22.979], [9.895, 5.521, 23.462], [4.647, 2.852, 24.564], [0.364, 2.014, 14.838], [3.074, 6.755, 19.804], [9.79, 1.845, 18.454], [8.646, 7.932, 20.472], [8.144, 6.636, 23.172], [2.6, 5.808, 17.769], [2.43, 2.614, 20.974], [1.148, 4.107, 22.982], [0.013, 8.411, 18.569], [9.801, 3.232, 16.763], [4.36, 4.972, 17.244], [8.138, 9.825, 20.72], [0.967, 4.722, 17.172], [2.897, 1.705, 24.99], [2.894, 4.146, 24.94], [6.815, 2.792, 17.322], [1.174, 4.229, 20.729], [9.89, 1.706, 24.989], [2.897, 6.956, 24.99], [6.488, 3.014, 21.13], [9.993, 8.13, 16.013], [6.317, 5.579, 14.617], [6.226, 8.523, 19.919], [6.394, 9.396, 24.937], [8.145, 1.388, 23.164], [4.645, 6.635, 23.17], [3.075, 5.098, 21.084], [9.892, 0.27, 23.463], [4.518, 3.067, 20.837], [6.394, 6.954, 24.989], [9.895, 6.956, 24.988], [4.651, 9.359, 22.977], [4.642, 4.108, 22.981], [2.894, 0.27, 23.462], [0.973, 3.594, 18.797], [4.602, 0.194, 17.03], [1.144, 1.383, 23.179], [5.098, 2.002, 17.869], [4.646, 8.104, 24.562], [7.715, 7.233, 14.752], [2.895, 9.397, 24.931], [8.145, 2.854, 24.558], [4.555, 9.681, 20.754], [6.366, 0.032, 21.404], [8.145, 4.112, 22.976], [6.399, 1.703, 24.987], [8.144, 8.105, 24.563], [9.893, 4.148, 24.933], [6.397, 0.268, 23.461], [6.389, 5.949, 21.26], [8.412, 9.86, 14.542], [7.954, 4.454, 17.38], [9.671, 6.618, 19.508], [4.649, 1.269, 19.76], [1.145, 2.856, 24.566], [10.21, 2.564, 20.874], [2.896, 5.518, 23.467], [9.89, 9.397, 24.934], [1.102, 6.248, 19.942], [1.652, 4.647, 15.275], [3.595, 8.846, 18.904], [8.642, 3.506, 19.072], [8.97, 8.282, 14.514], [4.199, 5.29, 15.073], [9.852, 5.762, 17.619], [6.492, 3.866, 13.728], [3.9, 3.122, 16.779], [3.712, 9.238, 17.22], [5.237, 3.067, 11.659], [3.639, 7.924, 21.16], [7.683, 6.022, 18.877], [4.716, 3.801, 19.027], [5.632, 6.67, 13.16], [9.399, 3.285, 14.853], [8.366, 3.476, 21.031], [6.406, 6.794, 19.833], [1.164, 0.991, 20.857], [0.281, 9.189, 17.137], [9.679, 5.152, 21.131], [2.827, 0.048, 21.377], [8.446, 1.982, 14.626], [2.452, 5.656, 12.91], [9.965, 0.578, 14.949], [4.42, 8.009, 16.471], [0.485, 10.022, 14.34], [9.949, 0.012, 21.397], [0.876, 0.764, 18.93]]}, "structure_after_r2SCAN": {"cell_angstrom": [10.5, 10.5, 30.0], "elements": "O O O O O O O O O O Si O O Si O Si O Si Si Si O O Si O Si Si O O O O O O O O O Si Si Si Si O O O O Si Si Si Si O O O O O O Si O Si Si Si O Si Si O O O Si O O O O O O O O O Hf O O Hf O O O O Hf Hf O Hf Hf O O O O O O O Hf Hf Hf O O O Hf O O O O Hf O O O O O Hf Hf O O O O Hf O O O Hf Hf O O Hf Hf O O O Hf O Hf O O Hf Hf O Hf O Hf O O O O O V O O O O V O O O O O V Sn V Sn V O O O O V O O O O", "tags": "111111010110011001101100110001111110100000001100101011010100010101000000212212122222111121121111122112211112221212222211212122112222211111212211111111111111111111111111111", "positions_angstrom": [[1.209, 7.318, 11.296], [3.616, 7.938, 12.293], [10.017, 9.562, 10.964], [1.45, 0.467, 9.841], [9.956, 4.686, 10.839], [10.274, 3.813, 13.253], [4.453, 9.65, 6.772], [8.24, 2.941, 11.779], [8.537, 1.467, 6.323], [9.038, 7.078, 10.684], [2.688, 6.724, 11.73], [7.376, 3.233, 5.01], [0.946, 4.693, 7.012], [3.966, 2.446, 12.212], [5.824, 0.106, 10.599], [6.876, 3.673, 8.934], [5.668, 2.308, 6.535], [5.658, 0.21, 12.219], [1.559, 2.04, 10.249], [7.638, 4.477, 6.051], [7.499, 4.814, 9.934], [6.993, 2.117, 9.381], [7.037, 1.801, 5.795], [3.736, 7.984, 8.831], [9.78, 3.389, 11.758], [10.506, 10.266, 9.549], [4.227, 7.091, 6.424], [0.634, 2.072, 6.603], [2.06, 8.692, 6.905], [8.77, 4.46, 15.362], [3.458, 3.271, 13.493], [3.574, 6.091, 10.464], [6.773, 1.175, 12.89], [0.244, 2.239, 11.189], [2.421, 9.067, 16.614], [10.15, 5.696, 7.036], [10.2, 7.976, 11.407], [1.544, 3.213, 7.341], [5.978, 0.838, 9.182], [6.539, 0.26, 5.418], [0.088, 8.867, 8.738], [5.784, 6.479, 8.4], [7.687, 3.846, 7.549], [4.573, 2.698, 7.661], [5.248, 7.83, 12.273], [4.717, 6.948, 9.592], [0.469, 8.68, 7.156], [9.09, 5.178, 5.91], [5.678, 7.601, 10.714], [5.279, 3.87, 8.576], [5.83, 9.234, 12.816], [10.352, 9.984, 6.38], [2.881, 2.488, 11.029], [6.823, 2.761, 12.54], [9.738, 0.863, 8.51], [3.086, 4.69, 14.192], [5.798, 6.813, 6.793], [8.938, 5.61, 9.999], [4.536, 1.378, 8.617], [9.944, 0.983, 6.91], [3.575, 8.362, 7.242], [9.814, 7.89, 12.998], [6.461, 5.6, 5.964], [5.314, 6.124, 18.979], [6.073, 9.755, 6.635], [4.217, 0.878, 12.575], [9.519, 5.755, 8.529], [6.605, 8.215, 6.483], [3.15, 3.108, 7.0], [6.627, 10.364, 8.05], [1.504, 2.949, 8.929], [10.481, 7.232, 6.638], [5.096, 1.215, 23.185], [8.911, 0.467, 19.229], [1.594, 7.936, 24.575], [1.591, 9.19, 22.991], [6.588, 5.214, 16.643], [6.842, 5.352, 23.474], [10.461, 0.096, 16.758], [1.596, 6.465, 23.187], [6.842, 3.977, 24.944], [8.59, 9.192, 22.992], [10.343, 5.354, 23.474], [5.095, 2.685, 24.576], [0.768, 1.948, 14.914], [3.461, 6.61, 19.814], [10.263, 1.711, 18.485], [9.209, 7.873, 20.401], [8.593, 6.468, 23.184], [2.968, 5.62, 17.773], [2.87, 2.466, 21.002], [1.596, 3.939, 22.995], [0.534, 8.207, 18.441], [10.174, 3.073, 16.801], [4.714, 4.759, 17.277], [8.614, 9.703, 20.738], [1.31, 4.567, 17.194], [3.345, 1.537, 25.002], [3.343, 3.978, 24.953], [7.202, 2.595, 17.328], [1.605, 4.076, 20.751], [10.339, 1.538, 25.002], [3.345, 6.789, 25.002], [6.93, 2.819, 21.158], [10.463, 7.944, 15.864], [6.499, 5.527, 14.614], [6.665, 8.276, 19.971], [6.843, 9.229, 24.95], [8.594, 1.22, 23.176], [5.094, 6.467, 23.183], [3.5, 4.954, 21.09], [10.341, 0.102, 23.475], [4.965, 2.872, 20.851], [6.842, 6.786, 25.001], [10.343, 6.788, 25.0], [5.099, 9.191, 22.99], [5.09, 3.94, 22.993], [3.343, 0.103, 23.474], [1.372, 3.437, 18.823], [5.058, -0.023, 17.008], [1.592, 1.215, 23.191], [5.486, 1.802, 17.859], [5.095, 7.936, 24.574], [7.932, 7.093, 14.864], [3.344, 9.229, 24.943], [8.593, 2.686, 24.571], [5.002, 9.51, 20.766], [6.808, -0.15, 21.404], [8.593, 3.944, 22.989], [6.848, 1.535, 24.999], [8.592, 7.937, 24.576], [10.342, 3.98, 24.946], [6.846, 0.1, 23.474], [6.824, 5.721, 21.27], [8.71, 9.724, 14.818], [8.313, 4.255, 17.377], [10.092, 6.453, 19.503], [5.085, 1.076, 19.762], [1.593, 2.688, 24.579], [10.639, 2.42, 20.885], [3.344, 5.35, 23.479], [10.338, 9.23, 24.947], [1.509, 6.088, 19.965], [1.874, 4.548, 15.267], [4.049, 8.665, 18.87], [9.043, 3.36, 19.084], [9.19, 8.154, 14.592], [4.426, 5.177, 15.07], [10.23, 5.629, 17.614], [6.761, 3.814, 13.745], [4.273, 2.921, 16.779], [4.184, 9.016, 17.18], [5.426, 3.017, 11.688], [4.055, 7.762, 21.165], [8.065, 5.877, 18.878], [5.126, 3.597, 19.033], [5.818, 6.625, 13.148], [9.834, 3.17, 14.819], [8.796, 3.326, 21.041], [6.765, 6.566, 19.835], [1.623, 0.839, 20.877], [0.767, 8.974, 17.008], [10.096, 5.003, 21.136], [3.286, -0.11, 21.388], [8.892, 1.832, 14.516], [2.599, 5.656, 12.958], [10.319, 0.512, 14.949], [4.925, 7.784, 16.464], [0.717, 10.038, 14.088], [10.412, -0.124, 21.416], [1.352, 0.645, 18.956]]}, "run_times": ["melt and quench of 2 cells with the learned potential PET-MAD, 64 runs (171 atoms): 2,137 to 6,844 s each on 4 vCPUs (AMD EPYC, Intel Xeon).", "r²SCAN relaxation, 128 runs (171 atoms): 112 to 1,856 s each on 16 vCPUs (AMD EPYC, Intel Xeon).", "HSE06 single point, 4 runs (171 atoms): 634 to 1,281 s each on 16 vCPUs (AMD EPYC, Intel Xeon)."]}